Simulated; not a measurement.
{"defect": "a vacancy of O", "passivant": "2 F", "place": "1.8 Å into the amorphous HfO₂ from interface 1, amorphous InGaZn₄O₇ under amorphous HfO₂", "stack": "amorphous HfO₂ on amorphous InGaZn₄O₇", "series": ["the passivants of one O vacancy (at O238, a vacancy of O) in a stack of amorphous HfO₂ on amorphous InGaZn₄O₇, by the passivant", "2 F at the O vacancy of amorphous HfO₂ in a stack of amorphous HfO₂ on amorphous InGaZn₄O₇, by its depth at interface 1, amorphous InGaZn₄O₇ under amorphous HfO₂"], "model": "The clean cell has 263 atoms and is 11.0 × 11.0 Å in the plane. It repeats 14 Å of amorphous InGaZn₄O₇ and 12 Å of amorphous HfO₂, with no vacuum. The periodic stack has 14 Å of amorphous InGaZn₄O₇ and 12 Å of amorphous HfO₂, with two abrupt interfaces and no hydrogen. Both glasses were melted and quenched together, with walls to keep their cations from mixing, on the learned potential NEP89, and then annealed on the learned potential PET-MAD, while a restraint kept the layers from polarising along the normal. This one was chosen from 10 that r²SCAN relaxed, by their energies, gaps, built-in fields and odd coordinations. r²SCAN aged it by keeping whichever of 560 local disturbances lowered it, and relaxed its atoms and its period at a fixed area. It is one model of many possible local structures.", "method": "Plane-wave PAW DFT in our DFT code, with waves that fade out about a cutoff of 510 eV and end at 561, the one k-point (¼, ¼, ¼) and 0.01 eV of Gaussian smearing. The meta-GGA r²SCAN and the screened hybrid HSE06 each relaxed all the atoms, at a fixed lattice. The learned potential PET-MAD, which knows no charge, relaxed 34 starts of the bare defect and 60 with the passivant, and proposed their forms. Rough neutral single points, and then the relaxed states' orbitals, suggested which charges could be stable with the Fermi level between about 0.0 and 4.1 eV on HSE06's scale below. No charge past ±4 was tried, nor past ±2 in a cell that differs from the clean one only by an O atom or an added H. r²SCAN relaxed the likeliest forms, and any that were built by rule, with the charge +2, +1 or 0 when bare and 0 with the passivant. In each charge that the bare defect or the passivated one held, it also relaxed any new form among the lowest two that another learned potential found from those forms and 32 or more distortions. For the bare and the passivated defect that search had two rounds, whose starts and forms are counted together, repeats included. The second had more and other distortions, and handed up to twice as many forms to r²SCAN. HSE06 relaxed the lowest of them, and further starts. Each charge's lowest state was then solved again with a free spin and a search for lower electronic states. A charge counts only if it stays at the defect, and its periodic images are removed by this study's own solution of Komsa and Pasquarello's model for layered dielectrics. The single points are only of the charges that HSE06 holds. So small a cell can't show a shallow level. A layer's band edges are calculated apart, in the same functional on a k-mesh, and lined up by the potential at its inner atoms. They are the bulk material's, and lack a thin layer's confinement, though a monolayer's are those of the lone sheet. A crystal's have r²SCAN's shift from spin–orbit coupling, which nothing else has, and a glass's lie in the tails of its bands. No energy has vibrations or temperature.", "known_errors": "Against 10 measured activation energies of H₂'s reaction with dangling bonds and of the H's loss, with zero-point terms, HSE06 was 0.35 eV off on average (16% of their size). That missed our marks, but beat predicting no change between like cases. The others' mean misses were: HISS 0.36 eV (17%), r²SCAN 0.39 eV (18%). At the Si and Ge of a channel, its barriers counted from H₂ in the gas were on average 0.33 eV too low (21%), and its energies to free an H atom 0.48 eV too high (18%). Some of the measured barriers count from H₂ dissolved in the oxide, which could move that first error by 0.1 eV (6%) either way. Those are all in Si, SiGe, SiC or SiO₂, and no other material's, passivant's or step's energy was checked. r²SCAN's anharmonic X–H stretches were on average 2.6% from 12 measured ones, some of them on free surfaces. That failed our check, as it did no better between like cases than predicting no change. Against 10 measured levels of dangling bonds at Si and SiC under SiO₂, HSE06 was 0.58 eV off on average (28% of the gap). That failed our check, as it did no better between like cases than predicting no change. On Si its +1/0 levels were on average 0.31 eV too low (28%), and its 0/−1 levels 0.13 eV too high (12%). On SiC those of a C adatom over a second-layer C, which may not be the measured centre, were 2.01 eV too high (62%). Against 46 measured levels of main-group defects in bulk crystals, placed in the middle of such stacks' channels, HSE06 gave a value for 43, and was 0.13 eV off on average (7% of the gap). That missed our marks, but beat predicting no change between like cases. Against 24 measured levels of transition metals placed likewise, HSE06 was 0.18 eV off on average (13% of the gap). That passed our check. Against 9 measured levels in insulators, which are less surely assigned, HSE06 gave a value for 7, and was 0.54 eV off on average (8% of the insulator's calculated gap), mostly too low. That missed our marks, but beat predicting no change between like cases. Against 36 measured valence offsets at insulators, HSE06 was 0.73 eV off on average (36% of their size), mostly too low. That missed our marks, but beat predicting no change between like cases. HSE06's isotropic hyperfine couplings were a median of 22% from 9 measured ones. That missed our marks, but beat predicting no change between like cases. A 4×4 k-mesh moved r²SCAN's formation energies of seven defects by up to 0.03 eV (about 1%) in a stack on Si that is 12 Å wide, and a Si vacancy's by 0.18 eV (about 5%) in one of 11 Å. The search for forms had one round unless the method says two, and it can miss a lower one, above all in a glass. After one round, a harder search put some charge over 0.1 eV lower in r²SCAN in 18 of 70 random defects, by 0.55 eV on average (19% of those formation energies) and up to 1.3. After two, a third round did so in 8 of 50 others, by 0.47 eV on average (23% of those formation energies) and up to 1.0. A state with fewer than two unpaired electrons had our DFT code's light search for lower electronic states, and its standard one lowered none of 180 such states. In 139 defects, VASP's r²SCAN levels on the same structures differed by 0.02 eV on average (0.8% of the first layer's HSE06 gap). In 73 cases drawn at random, a wider search from another seed found a passivated form over 0.1 eV lower in r²SCAN for 21, by up to 3.44 eV (74% of its binding energy). In 69 cases, VASP's r²SCAN binding energy on the same structures differed by 0.03 eV on average (0.5%).", "notes": ["The lone interstitial: In HSE06's charge −1 it brings the new bonds Zn59–O122, O139–Hf175, Hf158–F264, Hf159–F264 and Hf172–F264. Charge +1 is lower in part of the gap, with holes in a new bond between two of the stack's anions beside the F. At the valence edge only the ion is used, since such a glass can trap holes in that way by itself.", "Where a charge has rebonded, that goes into its binding and reaction energies too.", "In HSE06 the valence band of amorphous HfO₂ reaches into the gap of amorphous InGaZn₄O₇, to 0.24 eV, so a level or a Fermi level under that lies in that band.", "Bare: In HSE06's charge +2 every held start rebonded, so that the defect left the site at which it was made, or spread into the glass.", "Bare: No vacancy was annealed. An ionic glass can close up around an ionised one, so charge +2 may reach lower forms, which would raise its levels. In two bulk cells of amorphous IGZO, anneals gained 0.5 to 0.9 eV, though much of that may have been the glass's own ageing.", "Bare: None of the other charges that were tried gave HSE06 a deep level in that range. This cell can't show a shallow level.", "Bare: The defect may have further levels in its own layer's wider gap, since a charge whose orbital lies in the bands of amorphous InGaZn₄O₇ can't be kept on it here.", "With the passivant: No other charge was run, as no form had an orbital at the defect that could take one in that range. This cell can't show a shallow level.", "With the passivant: The defect may have further levels in its own layer's wider gap, since a charge whose orbital lies in the bands of amorphous InGaZn₄O₇ can't be kept on it here."], "conventions": "Edges, levels and orbitals count from each functional's own valence edge of amorphous InGaZn₄O₇, where that layer comes nearest to the bare defect, though a lone interstitial inside that layer counts from the edge at its own place. A built-in field makes that edge vary with depth, which moves any energy that changes the charge. A binding energy is what it takes to remove the passivant, and a reaction energy is negative where passivation gives energy off. An energy at an edge or at mid-gap has the Fermi level there in amorphous InGaZn₄O₇, and each defect in its lowest held charge. Atoms keep their numbers in the clean stack, added ones follow those, and z runs across the layers. Each near atom is at its periodic image nearest the defect, so a bond may cross the cell's edge. An IAO charge is an atom's charge in our DFT code's intrinsic atomic orbitals.", "band_edges_eV": {"HSE06": {"amorphous InGaZn₄O₇": {"valence": 0.0, "conduction": 2.47}, "amorphous HfO₂": {"valence": 0.24, "conduction": 5.8}}, "HISS": {"amorphous InGaZn₄O₇": {"valence": 0.0, "conduction": 3.4}, "amorphous HfO₂": {"valence": 0.28, "conduction": 6.64}}, "TASK": {"amorphous InGaZn₄O₇": {"valence": 0.0, "conduction": 2.25}, "amorphous HfO₂": {"valence": 0.06, "conduction": 5.38}}, "r²SCAN": {"amorphous InGaZn₄O₇": {"valence": 0.0, "conduction": 1.32}, "amorphous HfO₂": {"valence": 0.11, "conduction": 4.55}}}, "binding_energy_eV": {"against 2 free F atoms": {"at the valence edge": {"HSE06": 3.07, "HISS": 2.24, "r²SCAN": 5.35}, "at mid-gap": {"HSE06": 5.54, "HISS": 5.63, "r²SCAN": 6.67}, "at the conduction edge": {"HSE06": 8.01, "HISS": 9.03, "r²SCAN": 8.0}}}, "reaction_energy_at_mid-gap_eV": {"exchanging atoms with F₂ molecules": {"HSE06": -3.99, "HISS": -4.34, "r²SCAN": -4.96}, "from 2 HF, giving off H₂": {"HSE06": 1.82, "HISS": 1.74}}, "effect on the gap of amorphous InGaZn₄O₇": {"bare, it has the charge +2 across the gap, as a fixed charge or an ionised donor; with the passivant, it is neutral across the gap": ["HSE06", "HISS", "r²SCAN"]}, "lowest_held_charges_as_the_Fermi_level_rises_through_that_gap": {"bare": {"HSE06": ["+2"], "HISS": ["+2"], "TASK": ["+2"], "r²SCAN": ["+2"]}, "passivated": {"HSE06": ["0"], "HISS": ["0"], "r²SCAN": ["0"]}}, "charge_transition_levels_eV": {"bare": "No deep level was found.", "passivated": "No deep level was found."}, "agreement_of_the_functionals": {"spread_of_the_binding_energy_at_mid-gap": "1.13 eV, or 20% of HSE06's binding energy", "all_give_the_reaction_with_the_elements_one_sign": true, "all_give_one_effect_on_the_gap": true}, "bare_at_mid-gap_in_HSE06": [{"charge": "+2", "net_spin_moment_mu_B": 0, "atoms": [{"atom": "Hf168", "bonds_angstrom": {"O250": 2.012, "O77": 2.075, "O139": 2.111, "O254": 2.13, "O131": 2.14, "O218": 2.359, "O210": 2.528}, "iao_charge": 1.56, "iao_charge_in_the_clean_stack": 1.53}, {"atom": "Hf145", "bonds_angstrom": {"O71": 1.996, "O78": 2.011, "O236": 2.056, "O225": 2.152, "O131": 2.233, "O201": 2.304}, "iao_charge": 1.57, "iao_charge_in_the_clean_stack": 1.54}, {"atom": "Hf170", "bonds_angstrom": {"O250": 1.978, "O239": 2.018, "O262": 2.042, "O225": 2.097, "O234": 2.177, "O245": 2.32}, "iao_charge": 1.54, "iao_charge_in_the_clean_stack": 1.57}, {"atom": "Ga9", "bonds_angstrom": {"O92": 1.818, "O122": 1.84, "O91": 1.865, "O83": 1.878}, "bond_angles_degrees": [97.2, 100.8, 101.1, 110.1, 113.2, 128.3], "iao_charge": 0.98, "iao_charge_in_the_clean_stack": 0.96}, {"atom": "O241", "bonds_angstrom": {"Zn32": 2.008, "Hf167": 2.064, "Hf169": 2.208}, "bond_angles_degrees": [96.0, 117.1, 134.0], "iao_charge": -0.94, "iao_charge_in_the_clean_stack": -0.92}, {"atom": "Zn37", "bonds_angstrom": {"O117": 1.958, "O137": 1.991, "O220": 2.028, "O127": 2.082}, "bond_angles_degrees": [97.9, 102.9, 107.0, 108.5, 113.2, 125.0], "iao_charge": 1.49, "iao_charge_in_the_clean_stack": 1.5}, {"atom": "O210", "bonds_angstrom": {"Hf175": 2.01, "Hf182": 2.276, "Hf168": 2.528, "Hf158": 2.564}, "bond_angles_degrees": [78.1, 84.1, 94.8, 108.8, 113.3, 136.5], "iao_charge": -0.84, "iao_charge_in_the_clean_stack": -0.84}, {"atom": "O131", "bonds_angstrom": {"Ga6": 1.875, "Hf168": 2.14, "Hf145": 2.233, "Hf175": 2.743}, "bond_angles_degrees": [90.0, 97.9, 102.4, 118.4, 120.7, 123.3], "iao_charge": -0.82, "iao_charge_in_the_clean_stack": -0.83}], "distances_across_the_defect_angstrom": {"Hf145–Hf170": 3.57, "Hf168–Hf145": 3.8, "Hf168–Hf170": 3.94}, "new_bonds_angstrom": {"O77–Hf182": 2.79, "O131–Hf145": 2.23, "O131–Hf175": 2.74, "Hf158–O210": 2.56, "Hf168–O210": 2.53, "Hf172–O250": 2.76, "Hf181–O237": 2.52}, "broken_bonds_angstrom": {"Ga9–O241": 2.59, "Zn37–O210": 3.07, "O131–Hf162": 3.91, "Hf157–O250": 3.25, "Hf181–O251": 3.04}, "largest_move_of_a_host_atom_angstrom": {"within 5 Å": 1.42, "beyond": 0.45}, "included_correction_for_periodic_images_eV": 0.12}], "passivated_in_HSE06": [{"charge": "0", "net_spin_moment_mu_B": 0, "atoms": [{"atom": "F264", "bonds_angstrom": {"Hf145": 2.136, "Hf168": 2.162}, "bond_angles_degrees": [159.5], "iao_charge": -0.5}, {"atom": "F265", "bonds_angstrom": {"Hf168": 2.198, "Hf154": 2.27, "Hf174": 2.519}, "bond_angles_degrees": [96.4, 96.9, 155.5], "iao_charge": -0.52}, {"atom": "Hf168", "bonds_angstrom": {"O77": 2.07, "O250": 2.161, "F264": 2.162, "O218": 2.175, "F265": 2.198, "O139": 2.202, "O131": 2.203, "O254": 2.336}, "iao_charge": 1.61, "iao_charge_in_the_clean_stack": 1.53}, {"atom": "Hf145", "bonds_angstrom": {"O78": 2.021, "O236": 2.056, "O71": 2.071, "F264": 2.136, "O225": 2.198, "O192": 2.26, "O256": 2.754}, "iao_charge": 1.59, "iao_charge_in_the_clean_stack": 1.54}, {"atom": "Hf170", "bonds_angstrom": {"O239": 2.018, "O250": 2.037, "O262": 2.071, "O234": 2.111, "O225": 2.133, "O245": 2.243}, "iao_charge": 1.56, "iao_charge_in_the_clean_stack": 1.57}, {"atom": "O70", "bonds_angstrom": {"Hf177": 2.026, "Hf151": 2.102, "Hf157": 2.216}, "bond_angles_degrees": [101.1, 106.8, 148.3], "iao_charge": -0.79, "iao_charge_in_the_clean_stack": -0.83}, {"atom": "Hf153", "bonds_angstrom": {"O69": 2.024, "O194": 2.026, "O184": 2.032, "O115": 2.051, "O224": 2.209, "O200": 2.251, "O94": 2.802}, "iao_charge": 1.51, "iao_charge_in_the_clean_stack": 1.52}, {"atom": "O201", "bonds_angstrom": {"Ga6": 1.83, "Zn31": 1.904, "Zn46": 1.935}, "bond_angles_degrees": [108.6, 108.9, 120.5], "iao_charge": -1.13, "iao_charge_in_the_clean_stack": -1.09}], "distances_across_the_defect_angstrom": {"Hf168–Hf170": 3.73, "Hf145–Hf170": 3.82, "Hf168–Hf145": 4.23}, "new_bonds_angstrom": {"Zn59–O122": 2.12, "O77–Hf182": 2.72, "O94–Hf153": 2.8, "Hf145–O192": 2.26, "Hf145–O256": 2.75, "Hf145–F264": 2.14, "Hf154–F265": 2.27, "Hf168–F264": 2.16, "Hf168–F265": 2.2, "Hf172–O250": 2.16, "Hf174–F265": 2.52}, "broken_bonds_angstrom": {"O70–Hf153": 3.08, "Hf145–O201": 3.01, "Hf172–O251": 3.27, "Hf182–O192": 3.62}, "largest_move_of_a_host_atom_angstrom": {"within 5 Å": 0.88, "beyond": 0.73}, "included_correction_for_periodic_images_eV": 0.0, "near_atoms_angstrom": {"F264": [1.1, 0.51, -0.22], "F265": [-1.32, -1.1, 0.28], "Hf168": [0.74, -1.21, 1.04], "O250": [-0.31, 0.38, 2.07], "O131": [1.1, -1.87, -1.03], "Hf170": [-1.54, 1.74, 1.18], "O225": [-0.53, 2.51, -0.53], "Ga6": [0.29, -1.03, -2.44], "O201": [0.21, 0.77, -2.78], "O139": [2.15, 0.1, 2.11], "Hf145": [1.66, 2.49, -0.78], "O245": [-3.0, 0.76, -0.21], "Zn46": [-1.32, 1.81, -2.22], "O142": [-1.46, -1.65, -2.5], "O254": [-0.18, -3.3, 0.57], "O218": [-0.27, -2.29, 2.63], "O71": [1.76, 2.77, 1.27], "Hf174": [-3.1, -0.96, -1.5], "O77": [2.32, -2.32, 1.8], "O236": [3.09, 1.34, -1.7], "Hf154": [-2.05, -3.02, 1.24], "O262": [-0.55, 2.9, 2.58], "O239": [-3.14, 1.16, 2.25], "O81": [-3.3, -2.6, -0.29], "O234": [-2.59, 3.5, 0.67], "Hf157": [-0.75, -1.11, 4.3], "O78": [1.44, 3.55, -2.49], "O115": [0.57, 0.53, 4.57], "Zn31": [0.49, 1.06, -4.64], "O256": [0.56, 4.93, -0.11], "O184": [1.13, -1.94, 4.61], "O192": [3.29, 3.99, -0.36], "O200": [2.91, 1.57, 4.33], "Hf153": [2.27, -0.39, 5.25], "O194": [3.8, -1.2, 4.2], "O70": [-0.52, -0.81, 6.48], "Hf177": [-1.49, 0.95, 6.73], "O69": [2.29, 0.79, 6.89], "O224": [2.9, -1.98, 6.64], "O94": [4.68, 0.03, 6.62], "Hf151": [-0.3, -1.66, 8.39]}}], "higher_forms_with_the_passivant": {"charge 0": {"r²SCAN": [{"eV_higher": 0.28, "net_spin_moment_mu_B": 0, "new_bonds_angstrom": {"Hf145–F264": 2.17, "Hf158–F265": 2.29, "Hf168–F264": 2.13, "Hf168–F265": 2.19, "Hf170–F264": 2.43, "Hf175–F265": 2.12}}, {"eV_higher": 0.32, "net_spin_moment_mu_B": 0, "new_bonds_angstrom": {"Zn59–O122": 2.22, "Hf145–F264": 2.36, "Hf145–F265": 2.32, "Hf168–F264": 2.16, "Hf168–F265": 2.16, "Hf170–F264": 2.25, "Hf175–F265": 2.15}, "broken_bonds_angstrom": {"Hf182–O192": 2.84}}, {"eV_higher": 0.36, "net_spin_moment_mu_B": 0, "new_bonds_angstrom": {"Hf145–F264": 2.29, "Hf145–F265": 2.36, "Hf168–F264": 2.15, "Hf168–F265": 2.15, "Hf170–F264": 2.26, "Hf175–F265": 2.16}}, {"eV_higher": 0.92, "net_spin_moment_mu_B": 0, "new_bonds_angstrom": {"Zn46–O245": 2.07, "Hf145–F264": 2.09, "Hf163–F265": 2.16, "Hf168–F264": 2.08, "Hf170–F265": 2.12}, "broken_bonds_angstrom": {"Hf147–O229": 2.9, "Hf150–O234": 3.15, "Hf150–O245": 3.55, "Hf164–O233": 2.84, "Hf181–O251": 2.9}}, {"eV_higher": 1.14, "net_spin_moment_mu_B": 0, "new_bonds_angstrom": {"Hf145–F264": 2.17, "Hf145–F265": 2.03, "Hf168–F264": 2.16, "Hf170–F264": 2.45}}]}}, "run_times": ["r²SCAN relaxation in our DFT code, 37 runs (262 to 264 atoms): 108 to 1,215 s each on 16 vCPUs (AMD EPYC, Intel Xeon).", "search of the defect's forms with the learned potential PET-MAD, 6 runs (262 to 264 atoms): 335 to 1,254 s each on 16 vCPUs (AMD EPYC).", "r²SCAN single point with a search for lower states in our DFT code, 9 runs (262 to 264 atoms): 173 to 281 s each on 32 vCPUs (AMD EPYC, Intel Xeon).", "r²SCAN rough single points on the proposed forms in our DFT code, 11 runs (262 to 264 atoms): 142 to 342 s each on 16 vCPUs (AMD EPYC, Intel Xeon).", "relaxations with a learned potential, and not DFT, 10 runs (262 to 264 atoms): 9 to 22 s each on one shared H100.", "HSE06 relaxation in our DFT code, 7 runs (262 to 264 atoms): 26 to 56 s each on one H200.", "HSE06 single point with a search for lower states in our DFT code (263 atoms): 1,211 s on 32 vCPUs (AMD EPYC).", "HSE06 single point with a search for lower states in our DFT code (262 atoms): 63 s on one H100.", "HISS single point with a search for lower states in our DFT code (262 atoms): 86 s on one H100.", "HISS single point with a search for lower states in our DFT code (263 atoms): 1,617 s on 32 vCPUs (AMD EPYC).", "TASK single point with a search for lower states in our DFT code, 2 runs (262 to 263 atoms): 174 to 355 s each on 32 vCPUs (AMD EPYC).", "HSE06 single point with a search for lower states in our DFT code, 4 runs (264 atoms): 58 to 63 s each on one H200.", "HISS single point with a search for lower states in our DFT code (264 atoms): 122 s on one H200.", "HSE06 relaxation in our DFT code (264 atoms): 795 s on 32 vCPUs (AMD EPYC)."]}